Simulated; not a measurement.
{"formula": "CaCu2S2", "space_group": "P-3m1", "property": "point defect", "of": {"defect": "interstitial H"}, "method": {"name": "r²SCAN supercell at one k-point, searched from several starting structures in PBEsol, corrected for its size, and set against HSE06's band edges", "program": "VASP 6.6.1, with our DFT code for the band edges and the permittivity, and pydefect 0.10.1 for the correction", "known_error": "Hydrogen's levels were 0.07 eV from measured ones on average in eight semiconductors; formation energies were 0.5 eV off for Schottky and Frenkel pairs, nearly all in halides, and a like calculation of neutral oxygen vacancies was 0.8 eV off."}, "notes": ["Charges from +1 to −1 were calculated, in a supercell of 60 atoms whose images lie 10.1 Å apart. There, at one mean-value k-point, away from Γ, VASP relaxed eleven defect structures with PBEsol, and then, with r²SCAN, the best at each charge that the defect held. A relaxation stops, often at its first step in the second functional, once it is predicted to gain under 4 meV more in the first or 8 meV in the second, and that gain is counted. One that runs out of steps may have up to 50 meV left. The size correction (after Kumagai and Oba) uses a static permittivity of 12.3 to 13.0 by axis.", "H₂ is taken as no richer than at 1000 K and 1 bar, and all else is at 0 K. Steam and hydrogen's other gaseous compounds are counted only as solids at 0 K, so in a crystal that hydrogen reduces easily the true formation energy is higher.", "The remaining notes are on the crystal's structure and ground state.", "r²SCAN puts Cu's and Ag's filled d levels too high, so such a compound's gap is typically 0.6 to 1.1 eV too narrow, and can close."], "caution": "Some of these results are doubtful; see the notes after them.", "values": {"host_band_gap_eV": 2.42, "stable_charges": [1, 0, -1], "transition_levels": [{"charges": "+1/0", "above_valence_band_eV": 0.95, "below_conduction_band_eV": 1.47}, {"charges": "0/-1", "above_valence_band_eV": 1.19, "below_conduction_band_eV": 1.23}], "formation_energy_with_fermi_level_at_valence_band_top_eV": {"+1": 1.26, "0": 2.21, "-1": 3.4}, "formation_energy_with_fermi_level_in_mid_gap_eV": 2.19, "growth_for_these_energies": {"favours_the_defect": "most", "chemical_potentials_from_elements_at_0_K_eV": {"H": -0.71}, "in_equilibrium_with": ["H₂ gas at 1000 K and 1 bar"]}, "unpaired_electrons": {"+1": 0, "0": 1, "-1": 0}, "capture_of_a_carrier": {"charge_before": 0, "captures": "electron", "zero_phonon_line_eV": 1.23, "relaxation_energy_eV": 0.34, "mean_phonon_energy_meV": 49, "huang_rhys_factor": 7.0, "classical_barrier_to_nonradiative_capture_eV": 0.58, "emission_peak_if_radiative_eV": 0.89, "emission_width_at_300_K_eV": 0.35}}, "structure": {"cell": {"a": 3.894, "c": 6.506}, "sites": [["Ca", "1a", 0, 0, 0], ["Cu", "2d", "1/3", "2/3", 0.3744], ["S", "2d", "1/3", "2/3", 0.7412]], "relaxed_in": "r²SCAN", "starting_structure": "a measured one from the Crystallography Open Database"}, "ground_state": {"method": "r²SCAN", "program": "our DFT code", "energy_above_hull_meV_per_atom": 17, "magnetic_order": "none"}, "notes_on_the_results": {"notes": ["Aligned by the mean electrostatic potential, HSE06's valence-band top lies 0.69 eV below r²SCAN's, and its conduction-band bottom 0.10 eV above r²SCAN's, whose gap is 1.63 eV with the supercell's settings. Unless it is said below, a deep level stays put while those edges move, so its depth changes by that edge's shift.", "At a charge of +1, it has 1 S at 1.42 Å, and one Cu atom has moved 0.8 Å away from it. At a charge of 0, with one unpaired electron, it has 1 Cu at 1.62 Å and 3 Ca at 2.27 Å. At a charge of −1, it has 1 Cu at 1.71 Å and 3 Ca at 2.19 Å.", "At a charge of 0 the defect can capture an electron from the conduction-band bottom, which frees 1.23 eV. The atoms then move, by 2.7 amu^½ Å in mass-weighted distance, and give 0.34 eV to phonons, so the emission peaks at 0.89 eV. Of that relaxation, 0.10 eV is the correction for the cell's size, mostly for the ions' polarisation beyond it. The motion and its forces are only those within the cell. By the forces that set off that motion, the phonons' mean energy is 49 meV, and so the Huang–Rhys factor is 7.0. That makes the band 0.30 eV wide at half its height in the cold, and 0.35 eV at 300 K. The two states' parabolas cross 0.58 eV up, which is the classical barrier to capture without light. Any error in HSE06's gap passes into these energies. Stiff modes rule the phonons' mean energy, so the Huang–Rhys factor is a lower bound. In our tests in GaN, this method's emission peaks were 0.15 to 0.9 eV too low.", "The charge 0 is stable by only 0.12 eV, which is within this method's error, so it may not be stable at all. Only its likeliest places were calculated, so a lower one may have been missed. Only the nearest neighbours are listed, so longer bonds may be left out. HSE06 often makes so wide a gap too narrow, by a few tenths of an eV or, in the widest, by over 2 eV, so levels may lie further from one edge or both than is given, and one just inside the true gap may be missed. The edges' error also passes into the formation energies of charged states, and of those with a shallow or localised carrier.", "The remaining notes are on the crystal's structure and ground state.", "Only estimates put some other structures of this formula higher, so one may still be lower. They rest partly on a stored DFT result in our DFT code's r²SCAN+rVV10, shifted by a fit to the scale of our DFT code's r²SCAN, and partly on a structure that a learned potential relaxed, and DFT didn't."]}, "run_times": {"this_property": ["Our DFT code, r²SCAN single point (5 atoms, 144 k-points): 5 s on 4 vCPUs (AMD EPYC).", "Our DFT code, HSE06 single point with band energies (5 atoms, 144 k-points, bands at 2 k-points): 21 s on 16 vCPUs (AMD EPYC).", "Our DFT code, r²SCAN single point with band energies (5 atoms, 243 k-points, bands at 4 k-points): 5 s on 4 vCPUs (AMD EPYC).", "Our DFT code, r²SCAN DFPT Γ-point phonons, permittivity and Born charges with their ground state (5 atoms, 196 k-points, further k-points of its own for the field's response): 46 s on 4 vCPUs (AMD EPYC).", "pydefect, finite-size charge corrections, 16 runs: 2 to 3 s each on 4 vCPUs, summing to 41 s.", "Its runs, timed or not, include those on the perfect crystal, and any on an element, but not those behind its hull of competing phases."]}}